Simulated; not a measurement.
{"formula": "Zn3SeS2", "space_group": "Cc", "property": "lattice thermal conductivity", "of": {"temperature_K": 300}, "method": {"name": "the phonons' Boltzmann equation with three-phonon, four-phonon and isotope scattering, and wave-like tunnelling between branches, on forces from r²SCAN", "program": "The DFT code, phono3py 4.13 and FourPhonon 1.3, with our own scripts for the force constants", "known_error": "In our test of r²SCAN near 300 K on 44 crystals that are bonded in three dimensions, it lay typically 13% above single crystals' measured values and 50% above polycrystals', and one in ten was off by a factor of 2."}, "notes": ["Se and S are ordered here on sites with like surroundings, over which a real sample may mix them at random. The conductivity is the ordered model's. Scattering by disorder is left out, so the disordered alloy's may be several times lower, above all where it mixes unlike masses.", "The conductivity is a mean over directions, for the perfect lattice as it is at 0 K, whether or not that survives to this temperature.", "The force constants were fitted to the forces in 142 randomly displaced supercells, with Born charges found by perturbation theory with r²SCAN.", "The strongest bonds set the cubic forces' share, which says little of a loosely held atom.", "The carriers' medians are weighted by the heat that each mode carries, and that of the free path needn't be the product of the other two. These medians follow whichever modes still carry the heat, so more scattering can raise them.", "Branches are counted from the lowest at each wavevector.", "The phonons' mesh has 810 wavevectors, and a listed mode's share of the heat is that of all its equivalent wavevectors together. The modes nearest Γ also stand for the longer waves that the mesh misses, so their shares, and those of the lowest frequencies, depend on the mesh.", "Tunnelling between branches is in the conductivity, and is left out of the shares of the heat and of the medians.", "The grains' walls are taken to scatter every phonon. The values by axis within one grain have the bulk crystal's tunnelling.", "This cell is nearly made up of copies of a smaller one, whose branches it folds together, so tunnelling's share isn't settled. In our test, on structures that a learned potential relaxed and with its forces, practically pure MgO, Si and AlN in cells of 16 to 64 atoms got 11 to 25% less conductivity than in their own cells, and up to 22% of it counted as tunnelling, against under 1%.", "An element's sites are numbered in the order in which the structure lists them.", "Wavevectors q are in the reciprocal axes of the conventional cell.", "The remaining notes are on the crystal's structure and ground state.", "The gap in r²SCAN is typically 20 to 30% too narrow, by our tests."], "values": {"conductivity_W_per_m_K": 18, "conductivity_by_axis_W_per_m_K": {"a": 19, "b": 17, "c": 19}, "principal_conductivities_W_per_m_K": [17, 18, 19], "isotopically_pure_conductivity_W_per_m_K": 19, "conductivity_in_100_nm_grains_W_per_m_K": 6.3, "conductivity_by_axis_within_one_100_nm_grain_W_per_m_K": {"a": 6.6, "b": 5.8, "c": 6.6}, "frequency_below_which_heat_is_carried_in_100_nm_grains_cm-1": {"50%": 60, "90%": 131}, "percent_of_heat_by_the_lowest_three_branches_in_100_nm_grains": 67, "lattice_thermal_diffusivity_mm2_per_s": 9.7, "isochoric_heat_capacity_MJ_per_m3_K": 1.85, "heat_carriers": {"median_free_path_nm": 220, "median_speed_km_per_s": 2.6, "median_lifetime_ps": 77, "percent_of_heat_capacity_that_carries_half_the_heat": 0.65}, "frequency_below_which_heat_is_carried_cm-1": {"50%": 44, "90%": 78}, "percent_of_heat_by_frequency_cm-1": {"0 to 20": 10, "20 to 40": 30, "40 to 60": 36, "60 to 80": 15, "80 to 100": 3, "100 to 120": 2, "over 120": 5}, "percent_of_heat_by_branch": {"1": 34, "2": 26, "3": 26, "4": 3, "5": 1, "6": 1, "7 to 36": 9}, "modes_that_carry_the_most_heat": [{"branch": 3, "at": "q = (0, 1/5, 1/9)", "equivalent_wavevectors": 4, "frequency_cm-1": 40, "speed_km_per_s": 4.9, "lifetime_ps": 180, "percent_of_heat": 3.1}, {"branch": 3, "at": "q = (0, 1/5, 0)", "equivalent_wavevectors": 2, "frequency_cm-1": 30, "speed_km_per_s": 5.1, "lifetime_ps": 270, "percent_of_heat": 3.0}, {"branch": 3, "at": "q = (1/9, 1/5, 0)", "equivalent_wavevectors": 4, "frequency_cm-1": 41, "speed_km_per_s": 5.0, "lifetime_ps": 150, "percent_of_heat": 2.7}, {"branch": 3, "at": "q = (1/9, 0, −1/9)", "equivalent_wavevectors": 2, "frequency_cm-1": 32, "speed_km_per_s": 4.7, "lifetime_ps": 220, "percent_of_heat": 2.0}, {"branch": 1, "at": "q = (1/9, 1/5, 0)", "equivalent_wavevectors": 4, "frequency_cm-1": 20, "speed_km_per_s": 3.0, "lifetime_ps": 300, "percent_of_heat": 1.9}, {"branch": 1, "at": "q = (0, 1/5, 1/9)", "equivalent_wavevectors": 4, "frequency_cm-1": 20, "speed_km_per_s": 3.0, "lifetime_ps": 260, "percent_of_heat": 1.8}, {"branch": 3, "at": "q = (1/9, 1/5, −1/9)", "equivalent_wavevectors": 4, "frequency_cm-1": 48, "speed_km_per_s": 5.2, "lifetime_ps": 77, "percent_of_heat": 1.5}, {"branch": 2, "at": "q = (1/9, 0, −1/9)", "equivalent_wavevectors": 2, "frequency_cm-1": 20, "speed_km_per_s": 2.9, "lifetime_ps": 420, "percent_of_heat": 1.5}], "heat_capacity_weighted_anharmonic_linewidth_percent_of_frequency": 1.5, "cubic_forces_at_classical_thermal_displacements_percent_of_harmonic": 21, "four_phonon_percent_of_heat_carrying_phonons_scattering": 14, "tunnelling_percent_of_conductivity": null}, "structure": {"cell": {"a": 6.712, "b": 11.63, "c": 6.71, "beta": 109.46}, "sites": [["Zn", "4a", 0, 0.0828, 0], ["Zn", "4a", 0.0152, 0.2437, 0.5009], ["Zn", "4a", 0.0183, 0.4102, 0.0132], ["Se", "4a", 0.386, 0.0848, 0.1288], ["S", "4a", 0.3857, 0.2524, 0.6301], ["S", "4a", 0.3865, 0.417, 0.1297]], "relaxed_in": "r²SCAN", "starting_structure": "a calculated one from the Alexandria database"}, "ground_state": {"method": "r²SCAN", "program": "dft", "energy_above_hull_meV_per_atom": 6, "magnetic_order": "none"}, "notes_on_the_results": {"notes": ["The direction of the lowest principal value lies along b.", "The conductivity would be 17% higher without four-phonon scattering, and unchanged in the relaxation-time approximation.", "Our own correction for the longest sound waves, which phono3py's mesh samples poorly, gives 14% of the conductivity.", "Tunnelling isn't calculated again for the mean values without four-phonon scattering, with one isotope of each element and in grains, but is held at 0.21 W/(m K).", "By the fitted force constants, the lowest optical mode at Γ is 65 cm⁻¹, moving the atoms mostly along a, with 63% of its kinetic energy on Zn (27% on Zn1 and 19% on Zn2), 25% on Se and 12% on S; and the lowest mode of the waves that double the cell, at q = (0, 0, 1/2), is 51 cm⁻¹, with 62% of its kinetic energy on Zn (21% on Zn1 and 21% on Zn2), 23% on Se and 15% on S.", "A separate calculation of its harmonic spectrum, by frozen waves, found no imaginary mode at its own wavevectors."]}, "run_times": {"this_property": ["Drawing of randomly displaced supercells: 2 s on 4 vCPUs (AMD EPYC).", "r²SCAN single point, 144 runs: from 13 s (36 atoms, 2×2×2 k-mesh) to 3.7 min (36 atoms, 24 k-points) on 4 vCPUs, summing to 97 min.", "r²SCAN single point, 2 runs (2×2×2 k-mesh): 12 s (60 atoms) and 18 s (48 atoms) on 16 vCPUs.", "r²SCAN DFPT permittivity and Born charges with their ground state (12 atoms, 4×4×4 k-mesh, further k-points of its own for the field's response): 42 s on 16 vCPUs (AMD EPYC).", "phono3py and FourPhonon, phonon Boltzmann transport with three-phonon scattering and randomly sampled four-phonon processes, after a fit of force constants to given forces (12 atoms, 810 three-phonon q-points): 9.8 min on 16 vCPUs (AMD EPYC).", "Together these used 9.4 vCPU-hours."]}}